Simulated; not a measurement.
{"series": "X–H + H on an anion → bare X + H₂, in a cell of charge +1 (X is the site's own atom), at the dangling bond that H158 leaves in a stack of Si₃N₄ on the polar faces of Al₀.₂₅Ga₀.₇₅N, and in stacks of the same bonding, by the channel's share of Al", "what_changes": "the channel's share of Al", "about": "These values are gathered from the members' own records, and the series may have further members that aren't given here. A pair of members is compared in the methods that have both. The methods disagree on it if two put it in opposite orders, each by more than any stated margin, and it's otherwise too close to tell if one is within that margin. Signs are counted likewise. A percentage is null where the mean size is within the margin. Agreement between methods doesn't show that they're right.", "quantities": [{"quantity": "the barrier from the start, in eV", "methods_and_checks": [{"for": ["0%: a dangling bond on N, backed by two Si and one Ga, with GaN"], "about": "Plane-wave PAW DFT, with waves that fade out about a cutoff of 510 eV and end at 561, the one k-point (¼, ¼, ¼) and 0.01 eV of Gaussian smearing. A learned potential proposed each route, and r²SCAN and HSE06 each relaxed its ends and its elastic band, unless a member's note says otherwise. The other hybrids are single points on HSE06's path, and the other functionals on r²SCAN's. Each member has its own lowest route, so the partner atoms can differ, as well as what the series changes. A route has a start and an end. Each is this route's own local minimum, with the reactants or the products side by side, and their lowest form can lie well under it. A site alone was relaxed once from the clean stack's structure, with no search for lower forms. Against 10 measured activation energies of H₂'s reaction with dangling bonds and of the H's loss, with zero-point terms, HSE06 was 0.35 eV off on average (16% of their size). That missed our marks, but beat predicting no change between like cases. The others' mean misses were: HISS 0.36 eV (17%), r²SCAN 0.39 eV (18%). At the Si and Ge of a channel, its barriers counted from H₂ in the gas were on average 0.33 eV too low (21%), and its energies to free an H atom 0.48 eV too high (18%). Some of the measured barriers count from H₂ dissolved in the oxide, which could move that first error by 0.1 eV (6%) either way. Those are all in Si, SiGe, SiC or SiO₂, and no other material's, passivant's or step's energy was checked. For Si₃N₄ on the polar faces of GaN, the HSE06 barrier for holes from amorphous Si₃N₄ into GaN, at its (0001) face, is 0.10 eV (23%) over the median of 4 laboratories' measurements, which span 1.6 eV. For Si₃N₄ on the polar faces of GaN, the HSE06 barrier for holes from GaN into amorphous Si₃N₄, at its (000-1) face, is 0.51 eV (11% of the latter layer's calculated gap) under the median of 2 laboratories' measurements. At the nitride's K centre (a dangling bond on Si with three N behind it), HSE06 had the neutral's spin on that Si, as measured, at 6 of 6 sites, and the measured negative U at 2 of 6 sites (with no value at 1). The mean of its two levels was 1.22 eV too low (27% of the gap). This is no independent check. "}, {"for": ["25%: a dangling bond on N, backed by two Si and one Ga, with Al₀.₂₅Ga₀.₇₅N"], "about": "Plane-wave PAW DFT, with waves that fade out about a cutoff of 510 eV and end at 561, the one k-point (¼, ¼, ¼) and 0.01 eV of Gaussian smearing. A learned potential proposed each route, and r²SCAN and HSE06 each relaxed its ends and its elastic band, unless a member's note says otherwise. The other hybrids are single points on HSE06's path, and the other functionals on r²SCAN's. Each member has its own lowest route, so the partner atoms can differ, as well as what the series changes. A route has a start and an end. Each is this route's own local minimum, with the reactants or the products side by side, and their lowest form can lie well under it. A site alone was relaxed once from the clean stack's structure, with no search for lower forms. Against 10 measured activation energies of H₂'s reaction with dangling bonds and of the H's loss, with zero-point terms, HSE06 was 0.35 eV off on average (16% of their size). That missed our marks, but beat predicting no change between like cases. The others' mean misses were: HISS 0.36 eV (17%), r²SCAN 0.39 eV (18%). At the Si and Ge of a channel, its barriers counted from H₂ in the gas were on average 0.33 eV too low (21%), and its energies to free an H atom 0.48 eV too high (18%). Some of the measured barriers count from H₂ dissolved in the oxide, which could move that first error by 0.1 eV (6%) either way. Those are all in Si, SiGe, SiC or SiO₂, and no other material's, passivant's or step's energy was checked. For Si₃N₄ on the polar faces of Al₀.₂₅Ga₀.₇₅N, the HSE06 barrier for holes from Al₀.₂₅Ga₀.₇₅N into amorphous Si₃N₄, at its (0001) face, is 0.83 eV (19% of the latter layer's calculated gap) under one laboratory's measurement. For Si₃N₄ on the polar faces of Al₀.₂₅Ga₀.₇₅N, the HSE06 barrier for electrons from Al₀.₂₅Ga₀.₇₅N into amorphous Si₃N₄, at its (0001) face, is 0.70 eV (94%) over one laboratory's measurement. At the nitride's K centre (a dangling bond on Si with three N behind it), HSE06 had the neutral's spin on that Si, as measured, at 6 of 6 sites, and the measured negative U at 2 of 6 sites (with no value at 1). The mean of its two levels was 1.22 eV too low (27% of the gap). This is no independent check. "}], "members": [{"member": "0%: a dangling bond on N, backed by two Si and one Ga, with GaN", "HSE06": 5.15, "HISS": 5.47}, {"member": "25%: a dangling bond on N, backed by two Si and one Ga, with Al₀.₂₅Ga₀.₇₅N", "HSE06": 5.21, "HISS": 5.53, "r²SCAN": 4.49}], "agreement": {"margin": 0.05, "all methods": {"on_each_member's_sign": {"agree": 2, "disagree": 0}, "on_each_pair's_order": {"agree": 1, "disagree": 0}}, "HISS against HSE06": {"on_each_member's_sign": {"agree": 2, "disagree": 0}, "on_each_pair's_order": {"agree": 1, "disagree": 0}, "mean_difference": 0.32, "mean_absolute_difference_as_percent_of_the_mean_size": 6.2, "mean_absolute_difference_in_changes_between_members_as_percent_of_their_mean_size": 0.0}}}, {"quantity": "the reverse barrier, in eV", "methods_and_checks": [{"for": ["0%: a dangling bond on N, backed by two Si and one Ga, with GaN"], "about": "Plane-wave PAW DFT, with waves that fade out about a cutoff of 510 eV and end at 561, the one k-point (¼, ¼, ¼) and 0.01 eV of Gaussian smearing. A learned potential proposed each route, and r²SCAN and HSE06 each relaxed its ends and its elastic band, unless a member's note says otherwise. The other hybrids are single points on HSE06's path, and the other functionals on r²SCAN's. Each member has its own lowest route, so the partner atoms can differ, as well as what the series changes. A route has a start and an end. Each is this route's own local minimum, with the reactants or the products side by side, and their lowest form can lie well under it. A site alone was relaxed once from the clean stack's structure, with no search for lower forms. Against 10 measured activation energies of H₂'s reaction with dangling bonds and of the H's loss, with zero-point terms, HSE06 was 0.35 eV off on average (16% of their size). That missed our marks, but beat predicting no change between like cases. The others' mean misses were: HISS 0.36 eV (17%), r²SCAN 0.39 eV (18%). At the Si and Ge of a channel, its barriers counted from H₂ in the gas were on average 0.33 eV too low (21%), and its energies to free an H atom 0.48 eV too high (18%). Some of the measured barriers count from H₂ dissolved in the oxide, which could move that first error by 0.1 eV (6%) either way. Those are all in Si, SiGe, SiC or SiO₂, and no other material's, passivant's or step's energy was checked. For Si₃N₄ on the polar faces of GaN, the HSE06 barrier for holes from amorphous Si₃N₄ into GaN, at its (0001) face, is 0.10 eV (23%) over the median of 4 laboratories' measurements, which span 1.6 eV. For Si₃N₄ on the polar faces of GaN, the HSE06 barrier for holes from GaN into amorphous Si₃N₄, at its (000-1) face, is 0.51 eV (11% of the latter layer's calculated gap) under the median of 2 laboratories' measurements. At the nitride's K centre (a dangling bond on Si with three N behind it), HSE06 had the neutral's spin on that Si, as measured, at 6 of 6 sites, and the measured negative U at 2 of 6 sites (with no value at 1). The mean of its two levels was 1.22 eV too low (27% of the gap). This is no independent check. "}, {"for": ["25%: a dangling bond on N, backed by two Si and one Ga, with Al₀.₂₅Ga₀.₇₅N"], "about": "Plane-wave PAW DFT, with waves that fade out about a cutoff of 510 eV and end at 561, the one k-point (¼, ¼, ¼) and 0.01 eV of Gaussian smearing. A learned potential proposed each route, and r²SCAN and HSE06 each relaxed its ends and its elastic band, unless a member's note says otherwise. The other hybrids are single points on HSE06's path, and the other functionals on r²SCAN's. Each member has its own lowest route, so the partner atoms can differ, as well as what the series changes. A route has a start and an end. Each is this route's own local minimum, with the reactants or the products side by side, and their lowest form can lie well under it. A site alone was relaxed once from the clean stack's structure, with no search for lower forms. Against 10 measured activation energies of H₂'s reaction with dangling bonds and of the H's loss, with zero-point terms, HSE06 was 0.35 eV off on average (16% of their size). That missed our marks, but beat predicting no change between like cases. The others' mean misses were: HISS 0.36 eV (17%), r²SCAN 0.39 eV (18%). At the Si and Ge of a channel, its barriers counted from H₂ in the gas were on average 0.33 eV too low (21%), and its energies to free an H atom 0.48 eV too high (18%). Some of the measured barriers count from H₂ dissolved in the oxide, which could move that first error by 0.1 eV (6%) either way. Those are all in Si, SiGe, SiC or SiO₂, and no other material's, passivant's or step's energy was checked. For Si₃N₄ on the polar faces of Al₀.₂₅Ga₀.₇₅N, the HSE06 barrier for holes from Al₀.₂₅Ga₀.₇₅N into amorphous Si₃N₄, at its (0001) face, is 0.83 eV (19% of the latter layer's calculated gap) under one laboratory's measurement. For Si₃N₄ on the polar faces of Al₀.₂₅Ga₀.₇₅N, the HSE06 barrier for electrons from Al₀.₂₅Ga₀.₇₅N into amorphous Si₃N₄, at its (0001) face, is 0.70 eV (94%) over one laboratory's measurement. At the nitride's K centre (a dangling bond on Si with three N behind it), HSE06 had the neutral's spin on that Si, as measured, at 6 of 6 sites, and the measured negative U at 2 of 6 sites (with no value at 1). The mean of its two levels was 1.22 eV too low (27% of the gap). This is no independent check. "}], "members": [{"member": "0%: a dangling bond on N, backed by two Si and one Ga, with GaN", "HSE06": 0.23}, {"member": "25%: a dangling bond on N, backed by two Si and one Ga, with Al₀.₂₅Ga₀.₇₅N", "HSE06": 0.22, "HISS": 0.16}]}, {"quantity": "the reaction energy, in eV", "methods_and_checks": [{"for": ["0%: a dangling bond on N, backed by two Si and one Ga, with GaN"], "about": "Plane-wave PAW DFT, with waves that fade out about a cutoff of 510 eV and end at 561, the one k-point (¼, ¼, ¼) and 0.01 eV of Gaussian smearing. A learned potential proposed each route, and r²SCAN and HSE06 each relaxed its ends and its elastic band, unless a member's note says otherwise. The other hybrids are single points on HSE06's path, and the other functionals on r²SCAN's. Each member has its own lowest route, so the partner atoms can differ, as well as what the series changes. A route has a start and an end. Each is this route's own local minimum, with the reactants or the products side by side, and their lowest form can lie well under it. A site alone was relaxed once from the clean stack's structure, with no search for lower forms. Against 10 measured activation energies of H₂'s reaction with dangling bonds and of the H's loss, with zero-point terms, HSE06 was 0.35 eV off on average (16% of their size). That missed our marks, but beat predicting no change between like cases. The others' mean misses were: HISS 0.36 eV (17%), r²SCAN 0.39 eV (18%). At the Si and Ge of a channel, its barriers counted from H₂ in the gas were on average 0.33 eV too low (21%), and its energies to free an H atom 0.48 eV too high (18%). Some of the measured barriers count from H₂ dissolved in the oxide, which could move that first error by 0.1 eV (6%) either way. Those are all in Si, SiGe, SiC or SiO₂, and no other material's, passivant's or step's energy was checked. For Si₃N₄ on the polar faces of GaN, the HSE06 barrier for holes from amorphous Si₃N₄ into GaN, at its (0001) face, is 0.10 eV (23%) over the median of 4 laboratories' measurements, which span 1.6 eV. For Si₃N₄ on the polar faces of GaN, the HSE06 barrier for holes from GaN into amorphous Si₃N₄, at its (000-1) face, is 0.51 eV (11% of the latter layer's calculated gap) under the median of 2 laboratories' measurements. At the nitride's K centre (a dangling bond on Si with three N behind it), HSE06 had the neutral's spin on that Si, as measured, at 6 of 6 sites, and the measured negative U at 2 of 6 sites (with no value at 1). The mean of its two levels was 1.22 eV too low (27% of the gap). This is no independent check. "}, {"for": ["25%: a dangling bond on N, backed by two Si and one Ga, with Al₀.₂₅Ga₀.₇₅N"], "about": "Plane-wave PAW DFT, with waves that fade out about a cutoff of 510 eV and end at 561, the one k-point (¼, ¼, ¼) and 0.01 eV of Gaussian smearing. A learned potential proposed each route, and r²SCAN and HSE06 each relaxed its ends and its elastic band, unless a member's note says otherwise. The other hybrids are single points on HSE06's path, and the other functionals on r²SCAN's. Each member has its own lowest route, so the partner atoms can differ, as well as what the series changes. A route has a start and an end. Each is this route's own local minimum, with the reactants or the products side by side, and their lowest form can lie well under it. A site alone was relaxed once from the clean stack's structure, with no search for lower forms. Against 10 measured activation energies of H₂'s reaction with dangling bonds and of the H's loss, with zero-point terms, HSE06 was 0.35 eV off on average (16% of their size). That missed our marks, but beat predicting no change between like cases. The others' mean misses were: HISS 0.36 eV (17%), r²SCAN 0.39 eV (18%). At the Si and Ge of a channel, its barriers counted from H₂ in the gas were on average 0.33 eV too low (21%), and its energies to free an H atom 0.48 eV too high (18%). Some of the measured barriers count from H₂ dissolved in the oxide, which could move that first error by 0.1 eV (6%) either way. Those are all in Si, SiGe, SiC or SiO₂, and no other material's, passivant's or step's energy was checked. For Si₃N₄ on the polar faces of Al₀.₂₅Ga₀.₇₅N, the HSE06 barrier for holes from Al₀.₂₅Ga₀.₇₅N into amorphous Si₃N₄, at its (0001) face, is 0.83 eV (19% of the latter layer's calculated gap) under one laboratory's measurement. For Si₃N₄ on the polar faces of Al₀.₂₅Ga₀.₇₅N, the HSE06 barrier for electrons from Al₀.₂₅Ga₀.₇₅N into amorphous Si₃N₄, at its (0001) face, is 0.70 eV (94%) over one laboratory's measurement. At the nitride's K centre (a dangling bond on Si with three N behind it), HSE06 had the neutral's spin on that Si, as measured, at 6 of 6 sites, and the measured negative U at 2 of 6 sites (with no value at 1). The mean of its two levels was 1.22 eV too low (27% of the gap). This is no independent check. "}], "members": [{"member": "0%: a dangling bond on N, backed by two Si and one Ga, with GaN", "HSE06": 4.92}, {"member": "25%: a dangling bond on N, backed by two Si and one Ga, with Al₀.₂₅Ga₀.₇₅N", "HSE06": 4.99, "HISS": 5.37}]}]}